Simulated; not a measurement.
{"formula": "Li2Ba4Cd3As6", "space_group": "Cmcm", "property": "refractive index and optical absorption", "method": {"name": "r²SCAN+rVV10 by independent particles, moved to HSE06's gap, without excitons, local fields, phonons or spin–orbit coupling", "program": "dft", "known_error": "In our tests on 54 crystals with direct gaps over 1.2 eV, it missed the refractive index measured below the gap by 3% on average, while Abbe numbers were about a quarter too high, and absorption near the edge was often only half the measured."}, "notes": ["Local fields, which are strong in a molecule or a molecular ion, would lower the index most along its bonds, and can halve the birefringence.", "Coordinates of k are in the reciprocal axes of the conventional cell."], "caution": "The crystal's structure or ground state is in some doubt; see the notes after the results.", "structure": {"cell": {"a": 4.599, "b": 20.322, "c": 17.131}, "sites": [["Li", "4c", 0, 0.0639, 0.25], ["Li", "4c", 0, 0.3505, 0.25], ["Ba", "8f", 0, 0.3268, 0.5696], ["Ba", "8f", 0, 0.4836, 0.1217], ["Cd", "4c", 0, 0.2041, 0.25], ["Cd", "8f", 0, 0.1488, 0.6235], ["As", "4c", 0, 0.6201, 0.25], ["As", "4c", 0, 0.9319, 0.25], ["As", "8f", 0, 0.0606, 0.0129], ["As", "8f", 0, 0.2809, 0.1177]], "relaxed_in": "r²SCAN+rVV10", "starting_structure": "a calculated one from the Materials Project"}, "values": {"refractive_index_at_long_wavelengths": 3.17, "electronic_permittivity": 10.0, "refractive_index_at_589_nm": 3.61, "refractive_index_at_589_nm_by_polarisation": {"along a": 3.94, "along b": 3.46, "along c": 3.43}, "birefringence_at_long_wavelengths": 0.145, "birefringence_at_589_nm": 0.51, "abbe_number": null, "onset_of_direct_absorption_at_1_per_μm_eV": 1.25, "onset_above_band_gap_eV": 0.28, "onset_of_direct_absorption_at_10_per_μm_eV": 1.84, "direct_absorption_at_589_nm_per_μm": 15, "efficiency_of_an_ideal_solar_cell_0.5_μm_thick_by_direct_absorption_percent": 24.7}, "ground_state": {"method": "r²SCAN+rVV10", "program": "dft", "energy_above_hull_meV_per_atom": 0, "magnetic_order": "none"}, "notes_on_the_results": {"notes": ["Every transition is moved up by 0.34 eV, which makes the least direct gap 1.03 eV, as in HSE06. The band gap in HSE06 is 0.97 eV, and without phonons nothing is absorbed between the two.", "The transition across r²SCAN+rVV10's least direct gap, at a point near k = (0, 1, 0.33), is weak: its Kane energy 2|p|²/m is 0.15 eV, as a mean over polarisations (0.45 along a, 0.00 along b and 0.00 along c). Several states lie at each end, and the Kane energy is summed over those at one end. The first transition at that point whose mean Kane energy is 1 eV or more lies 0.89 eV higher.", "Some polarisation reaches 1 per μm at 1.05 eV, and each has done so by 1.41 eV. But they don't all reach it at once until 1.60 eV. By axis, it is first reached at 1.05 eV along a, 1.41 eV along b and 1.23 eV along c.", "Up to 8 eV, the mean ε₂, smoothed by 0.1 eV, has a peak of 13 at 3.8 eV.", "Light of 589 nm lies above the direct gap, so the index there is the real part of a complex one, which we haven't tested and which can change fast with the wavelength. The mean index doesn't rise from 656 nm to 486, where it is 3.76 and 3.65, so it has no Abbe number.", "Sunlight (AM1.5G) offers 49.9 mA/cm² above the band gap of 0.97 eV, of which a film 500 nm thick on a mirror, with no reflection at its front, absorbs 39.8 by direct transitions. With only the radiative loss of a perfect absorber with that gap, a film's efficiency would be 24.7%.", "The onsets share the error of HSE06's gap. In our tests on 27 semiconductors to which it gave under 1 eV, HSE06 missed the measured gap by 0.2 eV on average.", "The remaining notes are on the crystal's structure and ground state.", "At its size, the gap in r²SCAN+rVV10 is typically 20 to 40% too narrow, by our tests, and can be under half the real one."]}, "run_times": {"this_property": ["HSE06 single point with band energies (30 atoms, 12 k-points, bands at 4 k-points): 47 s on 32 vCPUs (AMD EPYC).", "r²SCAN+rVV10 single point with independent-particle optics (30 atoms, 40 k-points, 379 bands, k·p interpolation between the k-points): 1.7 min on 16 vCPUs (AMD EPYC).", "r²SCAN+rVV10 single point with independent-particle optics (30 atoms, 40 k-points, 1 k-point for the optics, 86 empty bands): 63 s on 16 vCPUs (AMD EPYC).", "Together these used 69 vCPU-minutes."]}}